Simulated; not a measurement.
{"formula": "Sm2Pt6P3", "space_group": "I4_1/amd", "property": "plasma frequency and Fermi velocity", "method": {"name": "r²SCAN", "program": "Our DFT code and BoltzTraP2 26.3.1", "known_error": "In our tests on 28 metals, its plasma frequencies missed the measured ones by 13% in the median and were mostly too high, most of all in the magnets Fe and FeSn, at 1.7 and 2.6 times the measured."}, "notes": ["BoltzTraP2 interpolated the bands from 370 irreducible k-points. The sums over the Fermi surface are at 300 K, without spin–orbit coupling. The plasma frequency is Drude's, unscreened. All electrons are taken to have one mean free path λ, which isn't calculated. Correlations that make electrons heavier are left out.", "The remaining notes are on the crystal's structure and ground state.", "Sm is calculated as trivalent, with its 4f electrons held in the core, so their moment and levels are left out. Its PAW file is pslibrary's, regenerated with an added f projector that was set by agreement with VASP.", "The ground state's values with spin–orbit coupling are our DFT code's without it, plus the changes that VASP finds in r²SCAN, since our DFT code can't add it with our PAW files that hold 4f electrons in the core."], "structure": {"origin_choice": 2, "cell": {"a": 4.11, "c": 45.646}, "sites": [["Sm", "8e", 0, 0.25, 0.1745], ["Pt", "8e", 0, 0.25, 0.1007], ["Pt", "8e", 0, 0.25, 0.2747], ["Pt", "8e", 0, 0.25, 0.7726], ["P", "4a", 0, 0.75, 0.125], ["P", "8e", 0, 0.25, 0.0496]], "relaxed_in": "r²SCAN", "starting_structure": "a calculated one from the Materials Project"}, "values": {"plasma_frequency_eV": 3.43, "rms_fermi_velocity_1e5_m_per_s": 4.11, "resistivity_times_mean_free_path_1e-16_ohm_m2": 18.6, "lowest_plasma_frequency_eV": 1.18, "highest_plasma_frequency_eV": 4.12, "resistivity_times_mean_free_path_along_best_axis_1e-16_ohm_m2": 13.0, "resistivity_times_mean_free_path_along_worst_axis_1e-16_ohm_m2": 133}, "ground_state": {"method": "r²SCAN", "program": "our DFT code", "energy_above_hull_meV_per_atom": 1, "magnetic_order_without_4f_moments": "none"}, "notes_on_the_results": {"notes": ["The plasma frequency is 4.12 eV in the ab plane and 1.18 along c, with a root mean square of 3.43. On their own k-mesh, these sums have 0.47 states per eV and atom at the Fermi level.", "The resistivity times λ is 13.0 × 10⁻¹⁶ Ω m² in the ab plane and 133 along c, with a harmonic mean of 18.6."]}, "run_times": {"this_property": ["Our DFT code, r²SCAN single point with band energies, 7 runs (22 atoms, 121 k-points): from 15 s (bands at 36 k-points) to 79 s (bands at 320 k-points) on 16 vCPUs (AMD EPYC), summing to 5.6 min.", "BoltzTraP2, band interpolation and Boltzmann transport, 4 runs (22 atoms): from 4 s (12 bands, 36 irreducible k-points) to 7 s (14 bands, 165 irreducible k-points) on 4 vCPUs (AMD EPYC), summing to 21 s.", "Together these used 91 vCPU-minutes."]}}